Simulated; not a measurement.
{"formula": "MgIn2N2", "space_group": "R-3m", "property": "quasiparticle band gap", "method": {"name": "G₀W₀ from r²SCAN, without phonons or spin–orbit coupling, but for the values that name the coupling", "program": "dft", "known_error": "In our tests on 16 semiconductors with heavy atoms, none an oxide, G₀W₀ from r²SCAN missed the measured band gap by 0.2 eV on average without spin–orbit coupling, and by 0.13 with it."}, "notes": ["For the gap with spin–orbit coupling, each band edge is moved as the coupling moves it in r²SCAN.", "The DFT code gives the quasiparticle levels, and our own scripts extrapolate them in plane waves and k-points and interpolate them onto a denser mesh of k-points.", "Coordinates of k are in the reciprocal axes of the conventional cell."], "caution": "Some of these results are doubtful; see the notes after them.", "structure": {"cell": {"a": 3.305, "c": 23.084}, "sites": [["Mg", "3a", 0, 0, 0], ["In", "6c", 0, 0, 0.4391], ["N", "6c", 0, 0, 0.2769]], "relaxed_in": "r²SCAN", "starting_structure": "a calculated one from the Alexandria database"}, "values": {"band_gap_eV": 1.0, "gap_type": "indirect, but nearly direct", "valence_top_at": "near k = (0.07, 0.07, 1.5)", "conduction_bottom_at": "zone-boundary point k = (0, 0, 1.5)", "least_direct_gap_eV": 1.05, "least_direct_gap_at": "zone-boundary point k = (0, 0, 1.5)", "numerical_error_eV": 0.09, "quasiparticle_weight_at_valence_top": 0.73, "quasiparticle_weight_at_conduction_bottom": 0.77, "gap_between_the_same_states_in_r²SCAN_eV": 0.58, "gap_between_the_same_states_with_bare_exchange_eV": 6.0, "band_gap_with_spin_orbit_eV": 1.0, "least_direct_gap_with_spin_orbit_eV": 1.06}, "ground_state": {"method": "r²SCAN", "program": "dft", "energy_above_hull_meV_per_atom": 12, "band_gap_eV": 0.58, "magnetic_order": "none"}, "notes_on_the_results": {"notes": ["At their nearest, the two edges' k-points lie 0.27 Å⁻¹ apart.", "Other k-points, in another valley or along a flat band, lie so near an edge in energy that whether the gap is direct is too close to tell. Taken at face value, the valence band is 0.05 eV lower at the zone-boundary point k = (0, 0, 1.5) than at a point near k = (0.07, 0.07, 1.5).", "On 200 k-points, with the screening and the empty bands cut off at 100 eV, G₀W₀'s gap is an unconverged 0.82 eV. Extrapolating the mesh, from 128 and 200 points, changes that by +0.05 eV. Extrapolating the basis, by runs with harder PAW files and cutoffs of up to 400 eV on a coarser mesh, and by a remainder that is fitted to higher cutoffs in small cells, changes it by +0.13 eV. An edge lies between the mesh's points, where the correction is interpolated. The numerical error is about ±0.09 eV, mostly from the basis.", "Spin–orbit coupling changes r²SCAN's gap by under 0.02 eV."]}, "run_times": {"this_property": ["G₀W₀@r²SCAN quasiparticle energies with their ground state, 5 runs (5 atoms): from 6 s (16 k-points, 188 bands, 100 eV screening cutoff) to 30 s (200 k-points, 188 bands, 100 eV screening cutoff) on 4 vCPUs (AMD EPYC), summing to 77 s.", "G₀W₀@r²SCAN quasiparticle energies with their ground state (5 atoms, 16 k-points, 1,354 bands, 400 eV screening cutoff): 12 s on 16 vCPUs (AMD EPYC).", "r²SCAN single point with band energies, 2 runs (5 atoms, 121 k-points): 5 s (bands at 40 k-points) and 5 s (bands at 2 k-points) on 4 vCPUs (AMD EPYC).", "r²SCAN+SOC single point with band energies (5 atoms, 121 k-points, with a search for the band edges over many further k-points): 12 s on 4 vCPUs (Intel Xeon 6975P-C).", "Together these used 9.8 vCPU-minutes."]}}